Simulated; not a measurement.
{"formula": "Sc3AgO", "space_group": "Pm-3m", "property": "plasma frequency and Fermi velocity", "method": {"name": "r²SCAN", "program": "The DFT code and BoltzTraP2 26.3.1", "known_error": "In our tests on 28 metals, its plasma frequencies missed the measured ones by 13% in the median and were mostly too high, most of all in the magnets Fe and FeSn, at 1.7 and 2.6 times the measured."}, "notes": ["BoltzTraP2 interpolated the bands from 231 irreducible k-points. The sums over the Fermi surface are at 300 K, without spin–orbit coupling. The plasma frequency is Drude's, unscreened. All electrons are taken to have one mean free path λ, which isn't calculated. Correlations that make electrons heavier are left out."], "structure": {"cell": {"a": 4.388}, "sites": [["Sc", "3c", 0, 0.5, 0.5], ["Ag", "1a", 0, 0, 0], ["O", "1b", 0.5, 0.5, 0.5]], "relaxed_in": "r²SCAN", "starting_structure": "a calculated one from the Open Quantum Materials Database"}, "values": {"plasma_frequency_eV": 1.8, "rms_fermi_velocity_1e5_m_per_s": 1.7, "resistivity_times_mean_free_path_1e-16_ohm_m2": 29.9}, "ground_state": {"method": "r²SCAN", "program": "dft", "energy_above_hull_meV_per_atom": 38, "magnetic_order": "none"}, "notes_on_the_results": {"notes": ["On their own k-mesh, these sums have 0.72 states per eV and atom at the Fermi level.", "The remaining notes are on the crystal's structure and ground state.", "The crystal lies 38 meV per atom above another structure of this formula, one from OQMD in space group I4/mcm."]}, "run_times": {"this_property": ["r²SCAN single point with band energies, 5 runs (5 atoms, 500 k-points): from 7 s (bands at 44 k-points) to 14 s (bands at 231 k-points) on 4 vCPUs (AMD EPYC), summing to 52 s.", "BoltzTraP2, band interpolation and Boltzmann transport, 3 runs (5 atoms, 5 bands): from 3 s (44 irreducible k-points) to 3 s (231 irreducible k-points) on 4 vCPUs (AMD EPYC), summing to 9 s.", "Together these used 4.1 vCPU-minutes."]}}